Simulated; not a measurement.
{"series": "abstraction by a radical, as the face changes (reaction: H(g) + F* → HF(g); crystal: 4H-SiC; cover of the other sites: H; other atom's group: H)", "what_changes": "the face", "about": "These values are gathered from the members' own records, and the series may have further members that aren't given here. A pair of members is compared in the methods that have both. The methods disagree on it if two put it in opposite orders, each by more than any stated margin, and it's otherwise too close to tell if one is within that margin. Signs are counted likewise. A percentage is null where the mean size is within the margin. Agreement between methods doesn't show that they're right.", "quantities": [{"quantity": "the barrier from the lowest earlier minimum on the surface to the saddle, in eV", "methods_and_checks": ["Plane-wave PAW DFT on slabs in the DFT code, with no zero-point terms. A learned potential proposed the structures, r²SCAN+rVV10 converged them, and any other method is a single point on those. This sort of step missed our check against measurements. Against 3 measured activation energies for an H atom to take hydrogen from silicon or diamond, with zero-point terms added and the lowest of our mechanisms for each, r²SCAN+rVV10 was off by 0.15 eV on average (131% of their mean size), and too low in each. Most of that error is diamond's, as silicon has almost no barrier. RPBE has no dispersion term, so can put a state that dispersion binds, as it does a large adsorbed molecule, far too high. The methods' agreement is therefore also counted without it. A value “on a cluster” is a hybrid's on the slab, corrected to the named method on a cluster that is cut from it, and so isn't independent of that hybrid's."], "members": [{"member": "(000-1) with bilayer steps, at a surface Si atom at a step's edge", "note": "Its radical was aimed by rule.", "r²SCAN+rVV10": 1.56, "CCSD(T) on a cluster": 2.03, "HSE06-D3(BJ)": 1.63, "rev-vdW-DF2": 1.23, "RPBE": 1.21, "ωB97M-V": 1.76}, {"member": "(0001) with bilayer steps, at a surface C atom at a step's edge", "note": "Its own record lists a doubt.", "r²SCAN+rVV10": 0.5, "CCSD(T) on a cluster": 0.8, "HSE06-D3(BJ)": 0.7, "rev-vdW-DF2": 0.4, "RPBE": 0.47, "ωB97M-V": 0.77}, {"member": "(0001), at a surface Si atom", "note": "The program warned of one of its states in rev-vdW-DF2 and RPBE.", "r²SCAN+rVV10": 1.46, "HSE06-D3(BJ)": 1.5, "rev-vdW-DF2": 1.12, "RPBE": 1.25}, {"member": "(11-20), at a surface Si atom", "note": "Its own record lists a doubt.", "r²SCAN+rVV10": 1.61, "CCSD(T) on a cluster": 2.03, "HSE06-D3(BJ)": 1.67, "rev-vdW-DF2": 1.26, "RPBE": 1.26, "ωB97M-V": 1.81}], "agreement": {"margin": 0.03, "all methods but CCSD(T) on a cluster and RPBE": {"on_each_member's_sign": {"agree": 4, "disagree": 0}, "on_each_pair's_order": {"agree": 5, "disagree": 0, "too_close_to_tell": 1}}, "all methods": {"on_each_member's_sign": {"agree": 4, "disagree": 0}, "on_each_pair's_order": {"agree": 3, "disagree": 1, "too_close_to_tell": 2}}, "HSE06-D3(BJ) against r²SCAN+rVV10": {"on_each_member's_sign": {"agree": 4, "disagree": 0}, "on_each_pair's_order": {"agree": 6, "disagree": 0}, "mean_difference": 0.0925, "mean_absolute_difference_as_percent_of_the_mean_size": 7.2, "mean_absolute_difference_in_changes_between_members_as_percent_of_their_mean_size": 14.3}, "rev-vdW-DF2 against r²SCAN+rVV10": {"on_each_member's_sign": {"agree": 4, "disagree": 0}, "on_each_pair's_order": {"agree": 5, "disagree": 0, "too_close_to_tell": 1}, "mean_difference": -0.28, "mean_absolute_difference_as_percent_of_the_mean_size": 21.8, "mean_absolute_difference_in_changes_between_members_as_percent_of_their_mean_size": 22.2}, "ωB97M-V against r²SCAN+rVV10": {"on_each_member's_sign": {"agree": 3, "disagree": 0}, "on_each_pair's_order": {"agree": 3, "disagree": 0}, "mean_difference": 0.223, "mean_absolute_difference_as_percent_of_the_mean_size": 18.3, "mean_absolute_difference_in_changes_between_members_as_percent_of_their_mean_size": 6.3}, "RPBE against r²SCAN+rVV10": {"on_each_member's_sign": {"agree": 4, "disagree": 0}, "on_each_pair's_order": {"agree": 4, "disagree": 1, "too_close_to_tell": 1}, "mean_difference": -0.235, "mean_absolute_difference_as_percent_of_the_mean_size": 18.3, "mean_absolute_difference_in_changes_between_members_as_percent_of_their_mean_size": 32.1}, "CCSD(T) on a cluster against r²SCAN+rVV10": {"on_each_member's_sign": {"agree": 3, "disagree": 0}, "on_each_pair's_order": {"agree": 2, "disagree": 0, "too_close_to_tell": 1}, "mean_difference": 0.397, "mean_absolute_difference_as_percent_of_the_mean_size": 32.4, "mean_absolute_difference_in_changes_between_members_as_percent_of_their_mean_size": 15.3}}}, {"quantity": "the largest rise on the whole way from the reactants to the products, any desorption included, in eV", "methods_and_checks": ["Plane-wave PAW DFT on slabs in the DFT code, with no zero-point terms. A learned potential proposed the structures, r²SCAN+rVV10 converged them, and any other method is a single point on those. This sort of step missed our check against measurements. Against 3 measured activation energies for an H atom to take hydrogen from silicon or diamond, with zero-point terms added and the lowest of our mechanisms for each, r²SCAN+rVV10 was off by 0.15 eV on average (131% of their mean size), and too low in each. Most of that error is diamond's, as silicon has almost no barrier. RPBE has no dispersion term, so can put a state that dispersion binds, as it does a large adsorbed molecule, far too high. The methods' agreement is therefore also counted without it. A value “on a cluster” is a hybrid's on the slab, corrected to the named method on a cluster that is cut from it, and so isn't independent of that hybrid's."], "members": [{"member": "(000-1) with bilayer steps, at a surface Si atom at a step's edge", "note": "Its radical was aimed by rule.", "r²SCAN+rVV10": 1.56, "CCSD(T) on a cluster": 2.04, "HSE06-D3(BJ)": 1.63, "rev-vdW-DF2": 1.23, "RPBE": 1.29, "ωB97M-V": 1.79}, {"member": "(0001) with bilayer steps, at a surface C atom at a step's edge", "note": "Its own record lists a doubt.", "r²SCAN+rVV10": 0.5, "CCSD(T) on a cluster": 0.82, "HSE06-D3(BJ)": 0.7, "rev-vdW-DF2": 0.4, "RPBE": 0.57, "ωB97M-V": 0.81}, {"member": "(0001), at a surface Si atom", "note": "The program warned of one of its states in rev-vdW-DF2 and RPBE.", "r²SCAN+rVV10": 1.46, "HSE06-D3(BJ)": 1.5, "rev-vdW-DF2": 1.12, "RPBE": 1.31}, {"member": "(11-20), at a surface Si atom", "note": "Its own record lists a doubt.", "r²SCAN+rVV10": 1.61, "CCSD(T) on a cluster": 2.06, "HSE06-D3(BJ)": 1.67, "rev-vdW-DF2": 1.26, "RPBE": 1.33, "ωB97M-V": 1.85}], "agreement": {"margin": 0.03, "all methods but CCSD(T) on a cluster and RPBE": {"on_each_member's_sign": {"agree": 4, "disagree": 0}, "on_each_pair's_order": {"agree": 5, "disagree": 0, "too_close_to_tell": 1}}, "all methods": {"on_each_member's_sign": {"agree": 4, "disagree": 0}, "on_each_pair's_order": {"agree": 3, "disagree": 0, "too_close_to_tell": 3}}, "HSE06-D3(BJ) against r²SCAN+rVV10": {"on_each_member's_sign": {"agree": 4, "disagree": 0}, "on_each_pair's_order": {"agree": 6, "disagree": 0}, "mean_difference": 0.0925, "mean_absolute_difference_as_percent_of_the_mean_size": 7.2, "mean_absolute_difference_in_changes_between_members_as_percent_of_their_mean_size": 14.3}, "rev-vdW-DF2 against r²SCAN+rVV10": {"on_each_member's_sign": {"agree": 4, "disagree": 0}, "on_each_pair's_order": {"agree": 5, "disagree": 0, "too_close_to_tell": 1}, "mean_difference": -0.28, "mean_absolute_difference_as_percent_of_the_mean_size": 21.8, "mean_absolute_difference_in_changes_between_members_as_percent_of_their_mean_size": 22.2}, "ωB97M-V against r²SCAN+rVV10": {"on_each_member's_sign": {"agree": 3, "disagree": 0}, "on_each_pair's_order": {"agree": 3, "disagree": 0}, "mean_difference": 0.26, "mean_absolute_difference_as_percent_of_the_mean_size": 21.3, "mean_absolute_difference_in_changes_between_members_as_percent_of_their_mean_size": 7.2}, "RPBE against r²SCAN+rVV10": {"on_each_member's_sign": {"agree": 4, "disagree": 0}, "on_each_pair's_order": {"agree": 4, "disagree": 0, "too_close_to_tell": 2}, "mean_difference": -0.158, "mean_absolute_difference_as_percent_of_the_mean_size": 15.0, "mean_absolute_difference_in_changes_between_members_as_percent_of_their_mean_size": 34.1}, "CCSD(T) on a cluster against r²SCAN+rVV10": {"on_each_member's_sign": {"agree": 3, "disagree": 0}, "on_each_pair's_order": {"agree": 2, "disagree": 0, "too_close_to_tell": 1}, "mean_difference": 0.417, "mean_absolute_difference_as_percent_of_the_mean_size": 34.1, "mean_absolute_difference_in_changes_between_members_as_percent_of_their_mean_size": 14.4}}}, {"quantity": "the saddle's energy from the gas, in eV", "methods_and_checks": ["Plane-wave PAW DFT on slabs in the DFT code, with no zero-point terms. A learned potential proposed the structures, r²SCAN+rVV10 converged them, and any other method is a single point on those. This sort of step missed our check against measurements. Against 3 measured activation energies for an H atom to take hydrogen from silicon or diamond, with zero-point terms added and the lowest of our mechanisms for each, r²SCAN+rVV10 was off by 0.15 eV on average (131% of their mean size), and too low in each. Most of that error is diamond's, as silicon has almost no barrier. RPBE has no dispersion term, so can put a state that dispersion binds, as it does a large adsorbed molecule, far too high. The methods' agreement is therefore also counted without it. A value “on a cluster” is a hybrid's on the slab, corrected to the named method on a cluster that is cut from it, and so isn't independent of that hybrid's."], "members": [{"member": "(000-1) with bilayer steps, at a surface Si atom at a step's edge", "note": "Its radical was aimed by rule.", "r²SCAN+rVV10": 1.48, "CCSD(T) on a cluster": 2.04, "HSE06-D3(BJ)": 1.59, "rev-vdW-DF2": 1.14, "RPBE": 1.29, "ωB97M-V": 1.79}, {"member": "(0001) with bilayer steps, at a surface C atom at a step's edge", "note": "Its own record lists a doubt.", "r²SCAN+rVV10": 0.43, "CCSD(T) on a cluster": 0.82, "HSE06-D3(BJ)": 0.67, "rev-vdW-DF2": 0.33, "RPBE": 0.57, "ωB97M-V": 0.81}, {"member": "(0001), at a surface Si atom", "note": "The program warned of one of its states in rev-vdW-DF2 and RPBE.", "r²SCAN+rVV10": 1.4, "HSE06-D3(BJ)": 1.47, "rev-vdW-DF2": 1.06, "RPBE": 1.31}, {"member": "(11-20), at a surface Si atom", "note": "Its own record lists a doubt.", "r²SCAN+rVV10": 1.54, "CCSD(T) on a cluster": 2.06, "HSE06-D3(BJ)": 1.64, "rev-vdW-DF2": 1.19, "RPBE": 1.33, "ωB97M-V": 1.85}], "agreement": {"margin": 0.03, "all methods but CCSD(T) on a cluster and RPBE": {"on_each_member's_sign": {"agree": 4, "disagree": 0}, "on_each_pair's_order": {"agree": 6, "disagree": 0}}, "all methods": {"on_each_member's_sign": {"agree": 4, "disagree": 0}, "on_each_pair's_order": {"agree": 3, "disagree": 0, "too_close_to_tell": 3}}, "HSE06-D3(BJ) against r²SCAN+rVV10": {"on_each_member's_sign": {"agree": 4, "disagree": 0}, "on_each_pair's_order": {"agree": 6, "disagree": 0}, "mean_difference": 0.13, "mean_absolute_difference_as_percent_of_the_mean_size": 10.7, "mean_absolute_difference_in_changes_between_members_as_percent_of_their_mean_size": 15.2}, "rev-vdW-DF2 against r²SCAN+rVV10": {"on_each_member's_sign": {"agree": 4, "disagree": 0}, "on_each_pair's_order": {"agree": 6, "disagree": 0}, "mean_difference": -0.282, "mean_absolute_difference_as_percent_of_the_mean_size": 23.3, "mean_absolute_difference_in_changes_between_members_as_percent_of_their_mean_size": 22.0}, "ωB97M-V against r²SCAN+rVV10": {"on_each_member's_sign": {"agree": 3, "disagree": 0}, "on_each_pair's_order": {"agree": 3, "disagree": 0}, "mean_difference": 0.333, "mean_absolute_difference_as_percent_of_the_mean_size": 29.0, "mean_absolute_difference_in_changes_between_members_as_percent_of_their_mean_size": 6.3}, "RPBE against r²SCAN+rVV10": {"on_each_member's_sign": {"agree": 4, "disagree": 0}, "on_each_pair's_order": {"agree": 4, "disagree": 0, "too_close_to_tell": 2}, "mean_difference": -0.0875, "mean_absolute_difference_as_percent_of_the_mean_size": 13.0, "mean_absolute_difference_in_changes_between_members_as_percent_of_their_mean_size": 33.7}, "CCSD(T) on a cluster against r²SCAN+rVV10": {"on_each_member's_sign": {"agree": 3, "disagree": 0}, "on_each_pair's_order": {"agree": 2, "disagree": 0, "too_close_to_tell": 1}, "mean_difference": 0.49, "mean_absolute_difference_as_percent_of_the_mean_size": 42.6, "mean_absolute_difference_in_changes_between_members_as_percent_of_their_mean_size": 15.3}}}, {"quantity": "the adsorption energy, in eV", "methods_and_checks": ["Plane-wave PAW DFT on slabs in the DFT code, with no zero-point terms. A learned potential proposed the structures, r²SCAN+rVV10 converged them, and any other method is a single point on those. This sort of step missed our check against measurements. Against 3 measured activation energies for an H atom to take hydrogen from silicon or diamond, with zero-point terms added and the lowest of our mechanisms for each, r²SCAN+rVV10 was off by 0.15 eV on average (131% of their mean size), and too low in each. Most of that error is diamond's, as silicon has almost no barrier. RPBE has no dispersion term, so can put a state that dispersion binds, as it does a large adsorbed molecule, far too high. The methods' agreement is therefore also counted without it. A value “on a cluster” is a hybrid's on the slab, corrected to the named method on a cluster that is cut from it, and so isn't independent of that hybrid's."], "members": [{"member": "(000-1) with bilayer steps, at a surface Si atom at a step's edge", "note": "Its radical was aimed by rule.", "r²SCAN+rVV10": -0.08, "CCSD(T) on a cluster": 0.01, "HSE06-D3(BJ)": -0.04, "rev-vdW-DF2": -0.09, "RPBE": 0.08, "ωB97M-V": 0.03}, {"member": "(0001) with bilayer steps, at a surface C atom at a step's edge", "note": "Its own record lists a doubt.", "r²SCAN+rVV10": -0.07, "CCSD(T) on a cluster": 0.02, "HSE06-D3(BJ)": -0.03, "rev-vdW-DF2": -0.07, "RPBE": 0.09, "ωB97M-V": 0.04}, {"member": "(0001), at a surface Si atom", "r²SCAN+rVV10": -0.06, "CCSD(T) on a cluster": -0.02, "HSE06-D3(BJ)": -0.03, "rev-vdW-DF2": -0.06, "RPBE": 0.06, "ωB97M-V on a cluster": 0.0}, {"member": "(11-20), at a surface Si atom", "note": "Its own record lists a doubt.", "r²SCAN+rVV10": -0.07, "CCSD(T) on a cluster": 0.02, "HSE06-D3(BJ)": -0.03, "rev-vdW-DF2": -0.07, "RPBE": 0.07, "ωB97M-V": 0.03}], "agreement": {"margin": 0.03, "all methods but CCSD(T) on a cluster and RPBE and ωB97M-V on a cluster": {"on_each_member's_sign": {"agree": 0, "disagree": 1, "too_close_to_tell": 3}, "on_each_pair's_order": {"agree": 0, "disagree": 0, "too_close_to_tell": 6}}, "all methods": {"on_each_member's_sign": {"agree": 0, "disagree": 4}, "on_each_pair's_order": {"agree": 0, "disagree": 0, "too_close_to_tell": 6}}, "HSE06-D3(BJ) against r²SCAN+rVV10": {"on_each_member's_sign": {"agree": 1, "disagree": 0, "too_close_to_tell": 3}, "on_each_pair's_order": {"agree": 0, "disagree": 0, "too_close_to_tell": 6}, "mean_difference": 0.0375, "mean_absolute_difference_as_percent_of_the_mean_size": 53.6, "mean_absolute_difference_in_changes_between_members_as_percent_of_their_mean_size": null}, "rev-vdW-DF2 against r²SCAN+rVV10": {"on_each_member's_sign": {"agree": 4, "disagree": 0}, "on_each_pair's_order": {"agree": 0, "disagree": 0, "too_close_to_tell": 6}, "mean_difference": -0.0025, "mean_absolute_difference_as_percent_of_the_mean_size": 3.6, "mean_absolute_difference_in_changes_between_members_as_percent_of_their_mean_size": null}, "ωB97M-V against r²SCAN+rVV10": {"on_each_member's_sign": {"agree": 0, "disagree": 1, "too_close_to_tell": 2}, "on_each_pair's_order": {"agree": 0, "disagree": 0, "too_close_to_tell": 3}, "mean_difference": 0.107, "mean_absolute_difference_as_percent_of_the_mean_size": 145.5, "mean_absolute_difference_in_changes_between_members_as_percent_of_their_mean_size": null}, "CCSD(T) on a cluster against r²SCAN+rVV10": {"on_each_member's_sign": {"agree": 0, "disagree": 0, "too_close_to_tell": 4}, "on_each_pair's_order": {"agree": 0, "disagree": 0, "too_close_to_tell": 6}, "mean_difference": 0.0775, "mean_absolute_difference_as_percent_of_the_mean_size": 110.7, "mean_absolute_difference_in_changes_between_members_as_percent_of_their_mean_size": null}, "RPBE against r²SCAN+rVV10": {"on_each_member's_sign": {"agree": 0, "disagree": 4}, "on_each_pair's_order": {"agree": 0, "disagree": 0, "too_close_to_tell": 6}, "mean_difference": 0.145, "mean_absolute_difference_as_percent_of_the_mean_size": 207.1, "mean_absolute_difference_in_changes_between_members_as_percent_of_their_mean_size": null}}}, {"quantity": "the reaction energy, in eV", "methods_and_checks": ["Plane-wave PAW DFT on slabs in the DFT code, with no zero-point terms. A learned potential proposed the structures, r²SCAN+rVV10 converged them, and any other method is a single point on those. This sort of step missed our check against measurements. Against 3 measured activation energies for an H atom to take hydrogen from silicon or diamond, with zero-point terms added and the lowest of our mechanisms for each, r²SCAN+rVV10 was off by 0.15 eV on average (131% of their mean size), and too low in each. Most of that error is diamond's, as silicon has almost no barrier. RPBE has no dispersion term, so can put a state that dispersion binds, as it does a large adsorbed molecule, far too high. The methods' agreement is therefore also counted without it. A value “on a cluster” is a hybrid's on the slab, corrected to the named method on a cluster that is cut from it, and so isn't independent of that hybrid's."], "members": [{"member": "(000-1) with bilayer steps, at a surface Si atom at a step's edge", "note": "Its radical was aimed by rule.", "r²SCAN+rVV10": 0.74, "CCSD(T) on a cluster": 0.8, "HSE06-D3(BJ)": 0.69, "rev-vdW-DF2": 0.5, "RPBE": 0.32, "ωB97M-V": 0.89}, {"member": "(0001) with bilayer steps, at a surface C atom at a step's edge", "note": "Its own record lists a doubt.", "r²SCAN+rVV10": -1.85, "CCSD(T) on a cluster": -1.84, "HSE06-D3(BJ)": -1.83, "rev-vdW-DF2": -1.8, "RPBE": -2.01, "ωB97M-V": -1.71}, {"member": "(0001), at a surface Si atom", "r²SCAN+rVV10": 0.67, "CCSD(T) on a cluster": 0.73, "HSE06-D3(BJ)": 0.62, "rev-vdW-DF2": 0.44, "RPBE": 0.27, "ωB97M-V on a cluster": 0.83}, {"member": "(11-20), at a surface Si atom", "note": "Its own record lists a doubt.", "r²SCAN+rVV10": 0.75, "CCSD(T) on a cluster": 0.79, "HSE06-D3(BJ)": 0.7, "rev-vdW-DF2": 0.51, "RPBE": 0.33, "ωB97M-V": 0.89}], "agreement": {"margin": 0.03, "all methods but CCSD(T) on a cluster and RPBE and ωB97M-V on a cluster": {"on_each_member's_sign": {"agree": 4, "disagree": 0}, "on_each_pair's_order": {"agree": 5, "disagree": 0, "too_close_to_tell": 1}}, "all methods": {"on_each_member's_sign": {"agree": 4, "disagree": 0}, "on_each_pair's_order": {"agree": 5, "disagree": 0, "too_close_to_tell": 1}}, "HSE06-D3(BJ) against r²SCAN+rVV10": {"on_each_member's_sign": {"agree": 4, "disagree": 0}, "on_each_pair's_order": {"agree": 5, "disagree": 0, "too_close_to_tell": 1}, "mean_difference": -0.0325, "mean_absolute_difference_as_percent_of_the_mean_size": 4.2, "mean_absolute_difference_in_changes_between_members_as_percent_of_their_mean_size": 2.7}, "rev-vdW-DF2 against r²SCAN+rVV10": {"on_each_member's_sign": {"agree": 4, "disagree": 0}, "on_each_pair's_order": {"agree": 5, "disagree": 0, "too_close_to_tell": 1}, "mean_difference": -0.165, "mean_absolute_difference_as_percent_of_the_mean_size": 19.0, "mean_absolute_difference_in_changes_between_members_as_percent_of_their_mean_size": 11.2}, "ωB97M-V against r²SCAN+rVV10": {"on_each_member's_sign": {"agree": 3, "disagree": 0}, "on_each_pair's_order": {"agree": 2, "disagree": 0, "too_close_to_tell": 1}, "mean_difference": 0.143, "mean_absolute_difference_as_percent_of_the_mean_size": 12.9, "mean_absolute_difference_in_changes_between_members_as_percent_of_their_mean_size": 0.4}, "CCSD(T) on a cluster against r²SCAN+rVV10": {"on_each_member's_sign": {"agree": 4, "disagree": 0}, "on_each_pair's_order": {"agree": 5, "disagree": 0, "too_close_to_tell": 1}, "mean_difference": 0.0425, "mean_absolute_difference_as_percent_of_the_mean_size": 4.2, "mean_absolute_difference_in_changes_between_members_as_percent_of_their_mean_size": 2.2}, "RPBE against r²SCAN+rVV10": {"on_each_member's_sign": {"agree": 4, "disagree": 0}, "on_each_pair's_order": {"agree": 5, "disagree": 0, "too_close_to_tell": 1}, "mean_difference": -0.35, "mean_absolute_difference_as_percent_of_the_mean_size": 34.9, "mean_absolute_difference_in_changes_between_members_as_percent_of_their_mean_size": 10.2}}}]}